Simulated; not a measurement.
{"formula": "Ba3Rh2RuO9", "space_group": "R3m", "property": "magnetocrystalline anisotropy and orbital moments", "method": {"name": "r²SCAN with spin–orbit coupling, by second variation with a local stand-in for r²SCAN's exchange–correlation kernel in the spins' response", "program": "dft", "known_error": "Our tests hardly cover such a crystal, and so don't give its error."}, "notes": ["These values belong to the calculated collinear order, which may well not be the real one, and another order would have others.", "Orbital moments are means over a site's atoms, within atomic spheres, in second variation, and positive where parallel to the atom's spin.", "With 4d and 5d ions we have set three insulators against measurements, whose sizes are uncertain by a factor of two or three. For SrRu₂O₆ and NaOsO₃ r²SCAN gave the measured easy axis, but a smaller size, by up to about five times, or fifteen with canting left out. For (NH₄)₂ReF₆, with rubidium standing in for its ammonium, it gave about twice the size that a powder's susceptibility suggests, and the other sign.", "The finest k-mesh has 1,568 points, with 120 empty bands and a smearing of 0.1 eV.", "The anisotropy is for 0 K, and includes the dipolar energy. We haven't tested the orbital moments against measurements.", "An element's sites are numbered as they come in the structure.", "The remaining notes are on the crystal's structure and ground state.", "r²SCAN can choose the wrong magnetic order, or give one to a crystal that really has none."], "caution": "Some of these results are doubtful; see the notes after them.", "structure": {"cell": {"a": 5.762, "c": 21.682}, "sites": [["Ba", "3a", 0, 0, 0], ["Ba", "3a", 0, 0, 0.2146], ["Ba", "3a", 0, 0, 0.4362], ["Rh", "3a", 0, 0, 0.7189], ["Rh", "3a", 0, 0, 0.835], ["Ru", "3a", 0, 0, 0.6018], ["O", "9b", 0.1567, 0.8433, 0.7776], ["O", "9b", 0.1636, 0.8364, 0.5535], ["O", "9b", 0.1779, 0.8221, 0.3258]], "relaxed_in": "r²SCAN", "starting_structure": "a guess, made by putting other elements into another crystal's structure, and relaxing or resizing it with learned potentials"}, "values": {"anisotropy_constant_MJ_per_m3": -1.59, "anisotropy_energy_meV_per_magnetic_atom": -2.1, "easy_plane_at_right_angles_to": "c", "direction_is_clear_of_the_known_error": null, "spin_magnetisation_T": 0.11, "orbital_moments_μB": {"spins along c": {"Rh1": -0.01, "Rh2": -0.007, "Ru": -0.008, "O1": 0.0, "O2": 0.004, "O3": 0.003}, "spins along a": {"Rh1": 0.031, "Rh2": 0.032, "Ru": -0.023, "O1": 0.006, "O2": 0.0, "O3": 0.0}}}, "ground_state": {"method": "r²SCAN", "program": "dft", "energy_above_hull_meV_per_atom": 0, "magnetic_order": "ferromagnetic", "kind_of_order_is_decided_in_this_method": false}, "notes_on_the_results": {"notes": ["These values may be far off, even in sign, since it is an insulator whose Rh has 3 of one spin's d orbitals, and 2 of the other's, over 80% full.", "Spin–orbit coupling is added to the collinear state by second variation. In r²SCAN the spin moments within atomic spheres are Rh1 −0.20, Rh2 −0.13, Ru 1.28, O2 0.16, O3 0.07 μB.", "The spins come out lying in the plane at right angles to c. Along c they cost 2.06 meV per magnetic atom more, so K = −1.59 MJ/m³, to within about 0.08 from the k-points and their smearing.", "In meV per magnetic atom, the energy along a less that along c is made of −2.05 from spin–orbit coupling in second variation and −0.01 from the dipolar fields of every atom's moment, an anion's too (without a sample's shape). Half the change in each element's spin–orbit energy is Ba +0.31, Rh −0.89, Ru −1.48, O −0.05. That splits what two elements cause together equally between them, and would add up to the first part if second order were exact.", "The anisotropy field 2|K|/M would be 35.5 T, but no field, magnetic hardness or energy product is given as a value where μ₀M is under 0.2 T.", "The remaining notes are on the crystal's structure and ground state.", "The magnetic order is undecided, since the lowest states are too close to rank with confidence.", "The Ru ions lie on a symmetry axis and, by a rough count from the net moment, may have their d level partly filled, and no run started from a Jahn–Teller distortion that alternates from ion to ion. So r²SCAN could have missed a gap that needs such a distortion, or an order of the orbitals or charges.", "Without a U, the gap in r²SCAN of a compound with moments on an open d shell can be several times too narrow.", "The ground state leaves out spin–orbit coupling, which is strong on Ru, and can change or remove the moments, and with them the order and any gap."]}, "run_times": {"this_property": ["r²SCAN single point with force-theorem magnetic anisotropy, 2 runs (15 atoms, 196 k-points, spin-polarised): 52 s and 3.1 min (1,568-point k-mesh for the non-self-consistent bands) on 16 vCPUs (AMD EPYC).", "pymatgen, Ewald sums of magnetic dipoles: 1 s on 4 vCPUs (Intel Xeon).", "Together these used 63 vCPU-minutes."]}}